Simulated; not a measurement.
{"formula": "Fe7Sb10O18Br8", "space_group": "P-1", "property": "magnetic ordering temperature, exchange couplings and magnons", "method": {"name": "r²SCAN+U+rVV10 (U = 2.5 eV on Fe) fit to collinear orders' energies, with a classical Monte Carlo", "program": "The DFT code and UppASD 6.0.2", "known_error": "On oxides and fluorides with a U it was mostly too low, and came within a quarter of the measured ordering temperature for 7 of 9 in our first test but only 1 of 11 in a second, where it gave 0.1 to 2 times the measured one, and it was far too high for a ferromagnetic iodide."}, "notes": ["These values belong to the calculated collinear order, which may well not be the real one, and another order would have others.", "The couplings are from the energies of collinear orders, with the relaxed crystal held. 22 runs were made, in cells of up to 86 atoms. The k-meshes have 8 to 27 points.", "The model leaves out anisotropy, which can hold a collinear order against a small gain.", "The Curie–Weiss temperature is much rougher than an ordering temperature, and can have the wrong sign where couplings compete.", "A coupling's neighbours are the number of such pairs that an atom of its first site has, on average.", "With the same couplings, quantum spins S would have mean-field and Curie–Weiss temperatures (S + 1)/S times as large as these classical ones.", "With a U the couplings and magnons may still be too strong. Classical spins order too low, which can hide that in the temperature.", "An element's sites are numbered as they come in the structure.", "The values leave out spin–orbit coupling.", "The remaining notes are on the crystal's structure and ground state.", "In our tests on oxides, the gap in r²SCAN with a U missed measured ones by 0.5 eV on average, and was about as often too wide as too narrow.", "r²SCAN+U+rVV10 can choose the wrong magnetic order, or give one to a crystal that really has none."], "caution": "Some of these results are doubtful; see the notes after them.", "values": {"curie_temperature_K": null, "mean_field_temperature_K": null, "curie_weiss_temperature_K": -6.0, "model_keeps_the_order": false, "magnon_bandwidth_meV": null, "mean_spins_with_what_they_induce_μB": {"Fe1": 4.0, "Fe2": 4.0, "Fe3": 4.0, "Fe4": 4.0}, "chief_couplings": [{"pair": "Fe3–Fe3", "distance_Å": 3.13, "neighbours": 1, "spins": "parallel", "J_meV": 1.34}, {"pair": "Fe3–Fe4", "distance_Å": 3.23, "neighbours": 1, "spins": "parallel", "J_meV": 1.2}, {"pair": "Fe2–Fe2", "distance_Å": 3.24, "neighbours": 1, "spins": "parallel", "J_meV": 1.3}, {"pair": "Fe2–Fe4", "distance_Å": 3.42, "neighbours": 1, "spins": "opposed", "J_meV": -5.14}, {"pair": "Fe2–Fe4", "distance_Å": 5.87, "neighbours": 1, "spins": "opposed", "J_meV": -0.3}, {"pair": "Fe2–Fe4", "distance_Å": 7.16, "neighbours": 1, "spins": "opposed", "J_meV": -0.12}, {"pair": "Fe1–Fe4", "distance_Å": 4.03, "neighbours": 2, "spins": "parallel", "J_meV": 1.92}, {"pair": "Fe4–Fe4", "distance_Å": 6.01, "neighbours": 1, "spins": "parallel", "J_meV": -0.69}, {"pair": "Fe1–Fe2", "distance_Å": 6.17, "neighbours": 2, "spins": "opposed", "J_meV": -0.41}, {"pair": "Fe1–Fe3", "distance_Å": 6.33, "neighbours": 2, "spins": "parallel", "J_meV": -0.86}]}, "structure": {"cell": {"a": 9.975, "b": 9.978, "c": 10.125, "alpha": 72.12, "beta": 64.1, "gamma": 64.5}, "sites": [["Fe", "1a", 0, 0, 0], ["Fe", "2i", 0.0194, 0.6391, 0.8676], ["Fe", "2i", 0.3403, 0.4691, 0.591], ["Fe", "2i", 0.3539, 0.7331, 0.7002], ["Sb", "2i", 0.0197, 0.328, 0.7671], ["Sb", "2i", 0.3119, 0.792, 0.3458], ["Sb", "2i", 0.3232, 0.4282, 0.9693], ["Sb", "2i", 0.33, 0.1354, 0.8687], ["Sb", "2i", 0.3327, 0.0875, 0.4798], ["O", "2i", 0.0645, 0.5476, 0.0761], ["O", "2i", 0.0985, 0.1491, 0.9064], ["O", "2i", 0.2156, 0.2763, 0.0207], ["O", "2i", 0.2555, 0.3004, 0.7071], ["O", "2i", 0.2608, 0.5607, 0.7954], ["O", "2i", 0.3746, 0.9567, 0.3477], ["O", "2i", 0.4051, 0.6555, 0.4963], ["O", "2i", 0.4382, 0.9123, 0.6116], ["O", "2i", 0.478, 0.2658, 0.816], ["Br", "2i", 0.02, 0.6461, 0.6069], ["Br", "2i", 0.0669, 0.9368, 0.7163], ["Br", "2i", 0.2808, 0.7774, 0.9884], ["Br", "2i", 0.3581, 0.4454, 0.3172]], "relaxed_in": "r²SCAN+U+rVV10 (U = 2.5 eV on Fe)", "starting_structure": "a measured one from the Crystallography Open Database"}, "ground_state": {"method": "r²SCAN+U+rVV10", "program": "dft", "energy_above_hull_meV_per_atom": 0, "magnetic_order": "ferrimagnetic", "kind_of_order_is_decided_in_this_method": false}, "notes_on_the_results": {"notes": ["They are fitted to E = −Σ J e·e over pairs of unit vectors, so a positive J favours parallel spins. There are 16 couplings, out to 7.2 Å, which take in those of longer bonds. Of the couplings, 6 are too small to tell from none, and taken as none. The fit has no separate term for 3 bonds within that reach, the shortest at 6.56 Å, so their couplings are either missing or taken in by others. The fit misses the energies by 0.03 meV per spin, where those energies span 5.1 meV per spin.", "All of one atom's couplings add up to: Fe1 +2.95, Fe2 +7.26, Fe3 +1.69, Fe4 +7.98 meV. In such a sum each counts as positive where it favours this order. In the model, parallel spins lie 3.4 meV per spin above this order, with the structure held.", "Cooled in UppASD, the model ends in a spiral or canted state, 0.24 meV per spin below this order. That gain is 8.5% of the cooled state's energy. In that state the Fe3–Fe4 pairs at 3.23 Å that are parallel in this order have a mean cosine of +0.46, and the Fe1–Fe3 pairs at 6.33 Å that are parallel in this order have a mean cosine of −0.47.", "In a classical Monte Carlo (UppASD) the cooled state orders at 6.4 K, against 28 K in mean field. Since that state isn't the collinear order that was calculated, neither of its temperatures is given as a value. In a ferrimagnet the Curie–Weiss temperature describes only the susceptibility far above the transition, and says little about the transition itself.", "The remaining notes are on the crystal's structure and ground state.", "The magnetic order is undecided, since the lowest states are too close to rank with confidence."]}, "run_times": {"this_property": ["r²SCAN+U+rVV10 single point, 22 runs (spin-polarised): from 31 s to 86 s (both of those: 43 atoms, 3×3×3 k-mesh) on 16 vCPUs (AMD EPYC), summing to 22 min.", "UppASD, classical Heisenberg Monte Carlo temperature scan with the model's ground state (7 spins and 17 couplings per cell, supercells of some thousands of spins): 56 s on 16 vCPUs (AMD EPYC).", "Together these used 6.1 vCPU-hours."]}}